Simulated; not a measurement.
{"material": "amorphous Si₃N₄", "defect": "Zr in place of Si", "method": "These results are calculated by density functional theory, in the hybrid HSE06 unless a key names another functional. The film is modelled by 6 periodic cells, with no surface, which were chosen from 32 for a low energy, a wide gap and few dangling bonds. First learned NEP potentials quenched them from the melt at about 20 K/ps and a chosen density, with springs against gas molecules, and the learned PET-MAD-S 1.6 annealed those. r²SCAN then aged each by keeping whichever of over 100 local disturbances lowered it, and r²SCAN+rVV10 relaxed it to zero stress. Plain r²SCAN then relaxed its atoms once more. Each site is a random Si atom of a cell. The film only relaxes about the defect, and isn't melted or annealed with it, so an impurity that was there during growth may be bonded otherwise. Our plane-wave PAW DFT code relaxed each charge at fixed volume and spin, first in r²SCAN (500 eV) from distorted starts and from the neighbouring charges' structures, and then in HSE06 (450 eV) from the best of those, at Γ. Spin–orbit coupling and zero-point motion are left out. Charged cells have Kumagai and Oba's correction, and vertical levels that of Gake et al., both in our own code, with the film's dielectric constants from perturbation theory in r²SCAN, at Γ in one to three of its cells.", "known_error": "In our tests, mostly on vacancies, H and main-group guests in oxides and nitrides, a site's thermodynamic level in HSE06 moved by 0.05 eV in VASP at the same structures (root mean square), by 0.2 in a cell four times as large, and by 0.2 with 60% more starts, which moved a mean of six sites by 0.1. Most hardly moved, and a few by 1 eV or more. Those starts moved HSE06's vertical levels by 0.4 eV, and formation energies in both HSE06 and r²SCAN by 0.2, apart from two sites in Si₃N₄. Where we compared them, HSE06's gaps of such cells lay from about 1.5 eV under measured ones (SiO₂ and AlN) to about 1 over (Nb₂O₅), so whether a level near an edge is in a real film's gap isn't settled.", "check_against_measurements": "We found no measured level of an identified defect in an amorphous nitride. In HSE06, eleven vertical levels in amorphous oxides were 0.9 eV from measured absorption, photoemission and detrapping energies (root mean square), which misses our bar of 0.6, though an absorption also has the attraction that these leave out. The error in a change was 1.2 eV, against 2.1 for predicting none. HSE06's thermodynamic levels in two silicate glasses failed against redox potentials in melts: under 80% of pairs were in order, and changes were worse than predicting none. A melt compensates each charge and these cells don't, and the errors follow the defect's charge, by about 1 eV for each unit.", "definitions": "A level is the Fermi level at which two relaxed charges are equal in energy, whatever barrier lies between them. A vertical level keeps the atoms of its first charge, and has no attraction between electron and hole. Each method's edges are its own highest filled and lowest empty levels of the same cell with nothing added. They can be tail states, and they and the film's own traps can lie on the miscoordinated atoms that a fast quench leaves. U is the level at which a charge gains an electron less that at which it loses one. It is given only at sites where every carrier is on or beside the defect, and the spin on the Zr changes in both steps with no bond between anions made or broken, so its mean needn't be the difference of the mean levels. A carrier counts as spread if under about half of it lies in a sphere of 15 atoms' volume. So small a cell can't hold a shallow, hydrogen-like state. A state with no unpaired electron is spin-restricted. Each method has its own state of each charge, which is the lowest that it found, except that one with a spread carrier has to be 0.7 eV lower to count, and one with a carrier trapped elsewhere 0.5 eV. Charges that weren't tried can be lower, as the film itself can trap further carriers. A bond is any contact within 0.45 Å of the covalent radii's sum that no third atom bridges at over 80°. Formation energies have the Fermi level at the method's own valence edge, and exchange atoms with ω-Zr and Si. They leave out what the glass itself gained, where undoing the defect shows a gain. If the Zr held all the change, its formal valence would be the charge plus 4.", "charges_tried": ["+1", "0", "−1"], "sites": 6, "levels": [{"charges": "+1/0", "above_valence_edge_in_hse06_ev": {"mean": 0.34, "standard_deviation": 0.11, "sites": 6}, "below_conduction_edge_in_hse06_ev": {"mean": 3.87, "standard_deviation": 0.26, "sites": 6}, "above_valence_edge_by_site_in_hse06_ev": [0.27, 0.24, 0.49, 0.45, 0.32, 0.24], "above_valence_edge_where_all_carriers_are_on_or_beside_the_defect_in_hse06_ev": {"mean": 0.24, "sites": 1}, "above_valence_edge_in_r2scan_ev": {"mean": -0.15, "standard_deviation": 0.07, "sites": 6}, "notes_on_hse06": ["At 5 of the 6 sites a carrier lies mainly on the film's atoms beyond the defect's first neighbours at charge +1, in a trap that the film has anyway or that the defect made.", "At 1 of the 6 sites the spin changes on the atoms beside the Zr, and hardly on the Zr itself."]}, {"charges": "0/−1", "above_valence_edge_in_hse06_ev": {"mean": 3.28, "standard_deviation": 0.37, "sites": 6}, "below_conduction_edge_in_hse06_ev": {"mean": 0.93, "standard_deviation": 0.32, "sites": 6}, "above_valence_edge_by_site_in_hse06_ev": [3.36, 3.72, 3.56, 3.13, 2.64, 3.26], "above_valence_edge_where_all_carriers_are_on_or_beside_the_defect_in_hse06_ev": {"mean": 3.4, "standard_deviation": 0.23, "sites": 5}, "above_valence_edge_in_r2scan_ev": {"mean": 2.59, "standard_deviation": 0.38, "sites": 6}, "notes_on_hse06": ["At 1 of the 6 sites a carrier lies mainly on the film's atoms beyond the defect's first neighbours at charge −1, in a trap that the film has anyway or that the defect made."]}], "vertical_levels": [{"from_charge": "+1", "to_charge": "0", "above_valence_edge_in_hse06_ev": {"mean": 1.23, "sites": 1}, "below_conduction_edge_in_hse06_ev": {"mean": 3.25, "sites": 1}, "above_valence_edge_by_site_in_hse06_ev": [null, 1.23, null, null, null, null], "notes_on_hse06": ["At 5 of the 6 sites there is no value, as a carrier lay away from the defect, the orbital nearest the gap wasn't the defect's, the changed state wasn't found on it, or a calculation failed. The mean leaves such sites out."]}, {"from_charge": "0", "to_charge": "−1", "above_valence_edge_in_hse06_ev": {"mean": 4.2, "standard_deviation": 0.2, "sites": 5}, "below_conduction_edge_in_hse06_ev": {"mean": 0.02, "standard_deviation": 0.12, "sites": 5}, "above_valence_edge_by_site_in_hse06_ev": [4.22, 4.48, 4.28, null, 4.05, 3.97], "notes_on_hse06": ["At 3 of the 6 sites it lies within the conduction band.", "At 1 of the 6 sites there is no value, as a carrier lay away from the defect, the orbital nearest the gap wasn't the defect's, the changed state wasn't found on it, or a calculation failed. The mean leaves such sites out."]}, {"from_charge": "−1", "to_charge": "0", "above_valence_edge_in_hse06_ev": {"mean": 2.4, "standard_deviation": 0.22, "sites": 4}, "below_conduction_edge_in_hse06_ev": {"mean": 1.85, "standard_deviation": 0.39, "sites": 4}, "above_valence_edge_by_site_in_hse06_ev": [2.47, 2.12, 2.64, null, null, 2.36], "notes_on_hse06": ["At 2 of the 6 sites there is no value, as a carrier lay away from the defect, the orbital nearest the gap wasn't the defect's, the changed state wasn't found on it, or a calculation failed. The mean leaves such sites out."]}], "states_in_hse06": [{"charge": "+1", "sites_by_where_its_carriers_lie": {"some trapped elsewhere in the film": 5, "on or beside the defect": 1}, "sites_where_it_is_the_lowest_of_the_charges_tried_somewhere_in_the_gap": 6, "sites_by_unpaired_electrons": {"1": 6}, "sites_by_element_with_most_spin": {"N": 6}, "the_guests_spin_and_bonds_are_of": "the 1 of these sites with no carrier elsewhere", "spin_on_the_added_Zr_where_the_state_has_unpaired_electrons": {"mean": -0.03, "sites": 1}, "bonds_of_the_added_Zr": {"N": {"mean_number": 6.0, "mean_length_angstrom": 2.24}}, "formation_energy_in_r2scan_ev": {"mean": 0.45, "standard_deviation": 0.65, "sites": 6}}, {"charge": "0", "sites_where_it_is_the_lowest_of_the_charges_tried_somewhere_in_the_gap": 6, "sites_by_unpaired_electrons": {"0": 6}, "bonds_of_the_added_Zr": {"N": {"mean_number": 5.2, "mean_length_angstrom": 2.16}}, "formation_energy_in_r2scan_ev": {"mean": 0.31, "standard_deviation": 0.68, "sites": 6}}, {"charge": "−1", "sites_by_where_its_carriers_lie": {"on or beside the defect": 5, "some trapped elsewhere in the film": 1}, "sites_where_it_is_the_lowest_of_the_charges_tried_somewhere_in_the_gap": 6, "sites_by_unpaired_electrons": {"1": 6}, "sites_by_element_with_most_spin": {"Zr": 3, "Si": 3}, "the_guests_spin_and_bonds_are_of": "the 5 of these sites with no carrier elsewhere", "spin_on_the_added_Zr_where_the_state_has_unpaired_electrons": {"mean": 0.4, "standard_deviation": 0.2, "sites": 5}, "bonds_of_the_added_Zr": {"N": {"mean_number": 5.4, "mean_length_angstrom": 2.23}}, "formation_energy_in_r2scan_ev": {"mean": 2.89, "standard_deviation": 0.51, "sites": 6}}], "film": {"cells": 6, "atoms_in_a_cell": {"N": 64, "Si": 48}, "atoms_of_all_its_cells_by_number_of_bonds_in_r2scan": {"N": {"2": 9, "3": 355, "4": 20}, "Si": {"4": 277, "5": 11}}, "density_in_r2scan_rvv10_g_per_cm3": 3.07, "static_dielectric_constant_in_r2scan": 8.51, "electronic_dielectric_constant_in_r2scan": 4.21, "gap_in_hse06_ev": 4.21, "gap_in_r2scan_ev": 3.29, "cells_found_to_trap_one_hole_stably_with_nothing_added_in_hse06": "6 of 6", "level_of_that_hole_above_valence_edge_in_hse06_ev": {"mean": 0.37, "standard_deviation": 0.08, "sites": 6}, "cells_found_to_trap_one_electron_stably_with_nothing_added_in_hse06": "6 of 6", "level_of_that_electron_above_valence_edge_in_hse06_ev": {"mean": 3.05, "standard_deviation": 0.23, "sites": 6}}, "run_times": ["a batch of r²SCAN relaxations in our DFT code, 73 runs (112 atoms): 10 to 439 s each on 16 vCPUs (AMD EPYC).", "a batch of HSE06 relaxations in our DFT code, 30 runs (112 atoms): 22 to 420 s each on 16 vCPUs (AMD EPYC).", "a batch of HSE06 single points in our DFT code, 5 runs (112 atoms): 69 to 112 s each on 16 vCPUs (AMD EPYC)."]}